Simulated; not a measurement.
{"formula": "Ta3VIr4", "space_group": "P2/m", "property": "plasma frequency and Fermi velocity", "method": {"name": "r²SCAN", "program": "The DFT code and BoltzTraP2 26.3.1", "known_error": "In our tests on 28 metals, its plasma frequencies missed the measured ones by 13% in the median and were mostly too high, most of all in the magnets Fe and FeSn, at 1.7 and 2.6 times the measured."}, "notes": ["BoltzTraP2 interpolated the bands from 3402 irreducible k-points. The sums over the Fermi surface are at 300 K, without spin–orbit coupling. The plasma frequency is Drude's, unscreened. All electrons are taken to have one mean free path λ, which isn't calculated. Correlations that make electrons heavier are left out."], "values": {"plasma_frequency_eV": 5.89, "rms_fermi_velocity_1e5_m_per_s": 5.75, "resistivity_times_mean_free_path_1e-16_ohm_m2": 8.84, "lowest_plasma_frequency_eV": 4.39, "highest_plasma_frequency_eV": 6.72, "resistivity_times_mean_free_path_along_best_axis_1e-16_ohm_m2": 6.48, "resistivity_times_mean_free_path_along_worst_axis_1e-16_ohm_m2": 15.8}, "structure": {"cell": {"a": 4.752, "b": 2.85, "c": 9.3, "beta": 102.78}, "sites": [["Ta", "1a", 0, 0, 0], ["Ta", "2m", 0.2736, 0, 0.7393], ["V", "1g", 0.5, 0, 0.5], ["Ir", "1e", 0.5, 0.5, 0], ["Ir", "1f", 0, 0.5, 0.5], ["Ir", "2n", 0.2355, 0.5, 0.2527]], "relaxed_in": "r²SCAN", "starting_structure": "a calculated one from the Alexandria database"}, "ground_state": {"method": "r²SCAN", "program": "dft", "energy_above_hull_meV_per_atom": 36, "magnetic_order": "none"}, "notes_on_the_results": {"notes": ["The plasma frequency is 6.72 eV along b, 6.31 at 21° from the normal to the bc plane and 4.39 at 3° from [10−1], with a root mean square of 5.89. On their own k-mesh, these sums have 0.62 states per eV and atom at the Fermi level.", "The resistivity times λ is 6.48 × 10⁻¹⁶ Ω m² along b, 8.21 at 24° from the normal to the bc plane and 15.8 along [10−1], with a harmonic mean of 8.84."]}, "run_times": {"this_property": ["r²SCAN single point with band energies, 9 runs (8 atoms, 336 k-points): from 10 s (bands at 469 k-points) to 20 s (bands at 1,134 k-points) on 16 vCPUs (AMD EPYC), summing to 2.3 min.", "BoltzTraP2, band interpolation and Boltzmann transport, 3 runs (8 atoms, 11 bands): from 9 s (170 irreducible k-points) to 16 s (1,206 irreducible k-points) on 4 vCPUs (Intel Xeon), summing to 36 s.", "BoltzTraP2, band interpolation and Boltzmann transport (8 atoms, 11 bands, 3,402 irreducible k-points): 30 s on 32 vCPUs (AMD EPYC).", "Together these used 55 vCPU-minutes."]}}